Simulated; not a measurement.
{"formula": "Mg2Ge", "space_group": "Fm-3m", "property": "point defect", "of": {"defect": "interstitial Li"}, "method": {"name": "HSE06 supercell at one k-point, with the atoms held where r²SCAN left them after a search in PBEsol, and corrected for its size", "program": "VASP 6.6.1, with our DFT code for the band gap and the permittivities, and pydefect 0.10.1 for the correction", "known_error": "This sort of defect wasn't checked systematically, but donors' levels deeper than 0.1 eV were 0.3 eV from measured ones on average, and anion vacancies' 0.5 eV."}, "notes": ["Charges from +1 to −1 were calculated, in a supercell of 48 atoms whose images lie 11.0 Å apart. There, at one mean-value k-point, away from Γ, VASP relaxed four defect structures with PBEsol, and then, with r²SCAN, the best at each charge that the defect held. A relaxation stops, often at its first step in the second functional, once it is predicted to gain under 4 meV more in the first or 8 meV in the second, and that gain is counted. One that runs out of steps may have up to 50 meV left. The size correction (after Kumagai and Oba) uses a static permittivity of 19.6.", "Only the nearest neighbours are listed, so longer bonds may be left out.", "A shallow level's depth isn't the hybrid's own, since the model takes its mass and permittivity from the study in r²SCAN."], "caution": "Some of these results are doubtful; see the notes after them.", "values": {"host_band_gap_eV": 0.51, "stable_charges": [1, 0], "transition_levels": [{"charges": "+1/0", "above_valence_band_eV": 0.51, "below_conduction_band_eV": 0.0, "kind": "shallow donor"}]}, "structure": {"cell": {"a": 6.367}, "sites": [["Mg", "8c", 0.25, 0.25, 0.25], ["Ge", "4a", 0, 0, 0]], "relaxed_in": "r²SCAN", "starting_structure": "a measured one from the Crystallography Open Database"}, "ground_state": {"method": "r²SCAN", "program": "our DFT code", "energy_above_hull_meV_per_atom": 0, "magnetic_order": "none"}, "notes_on_the_results": {"notes": ["VASP then ran HSE06 on two of the defect's structures and on the perfect cell, with the atoms held. Those are the states that were stable in r²SCAN or might become so, and the hybrid hasn't tested any other charge. The valence-band top is the perfect cell's highest level, moved by r²SCAN's step from its k-point to the true top, and the gap of 0.5 eV is HSE06's by our DFT code.", "As the Fermi level rises through the gap, the defect's charge goes from +1 to 0. (+1/0) is shallow: no deeper state of its electron was found, and a hydrogen-like model with a calculated band mass of 0.26 free-electron masses binds it by under 0.01 eV. No negative state was found to be stable in the gap.", "Counting from the valence-band top, the study from r²SCAN's energies, in the same gap, has (+1/0) shallow, under 0.01 eV from the conduction-band bottom by a hydrogen-like model.", "At a charge of +1, it has 8 Mg at 2.84 Å and 6 Ge at 3.12 to 3.15 Å.", "In HSE06 some of the charge is in a band at a charge of 0, so that state is left out.", "These further numbers aren't settled. A state at a charge of 0 isn't counted, since some of the charge is in a band. If it is counted, then by HSE06's own states, at +1 and 0, (+1/0) lies 0.21 eV inside the conduction band. The energy of so spread an electron depends on the cell. At its one k-point, the perfect crystal's lowest empty level lies 0.47 eV above the conduction-band bottom, and the electron gains up to 0.13 eV by exchange with itself.", "The remaining notes are on the crystal's structure and ground state.", "In r²SCAN, a gap as narrow as this crystal's is often half the real one, or less."]}, "run_times": {"this_property": ["Our DFT code, r²SCAN single point (3 atoms, 5×5×5 k-mesh): 3 s on 4 vCPUs (Intel Xeon).", "Our DFT code, HSE06 single point with band energies (3 atoms, 6×6×6 k-mesh, bands at 1 k-point): 9 s on 16 vCPUs (Intel Xeon).", "Our DFT code, r²SCAN single point with band energies (3 atoms, 7×7×7 k-mesh, bands at 4 k-points): 4 s on 4 vCPUs (Intel Xeon).", "Our DFT code, r²SCAN DFPT Γ-point phonons, permittivity and Born charges with their ground state (3 atoms, 6×6×6 k-mesh, 9×9×9 k-mesh for the density and further k-points of its own for the field's response): 27 s on 4 vCPUs (Intel Xeon).", "pydefect, finite-size charge corrections, 5 runs: 2 s each on 4 vCPUs (AMD EPYC), summing to 10 s.", "Its runs, timed or not, include those on the perfect crystal, and the semilocal search for the defect's structures."]}}